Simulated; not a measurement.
{"formula": "Ta3B4", "space_group": "Immm", "property": "shifts of the vibrations at Γ with pressure", "method": {"name": "harmonic modes at Γ, from force constants by perturbation theory in r²SCAN, in cells with 2% less and more volume, with the shape and atoms relaxed", "program": "The DFT code, with our own scripts for the modes and their slopes", "known_error": "In our only test on a metal, Sb, the slope was nearly twice the measured one, while in 14 insulators without moments, half of 62 measured slopes, all under 10 cm⁻¹ per GPa, were met within 0.4."}, "notes": ["A Grüneisen parameter is −d ln ν/d ln V, and a slope is that times the frequency over the bulk modulus, both at zero pressure and 0 K.", "In our tests, two codes' Grüneisen parameters differed by up to 0.15 for lines above 170 cm⁻¹, and mostly by up to 0.4 for those from 90 to 150, and none under 90 was compared. For a line near 90 cm⁻¹ that pressure softens fast, they were −5.9 and −4.4.", "The k-points can move a metal's low modes far: in our tests a denser mesh raised one by half in one metal, and made a large imaginary one real in another.", "The values leave out spin–orbit coupling."], "caution": "Some of these results are doubtful; see the notes after them.", "values": {"highest_mode_slope_cm-1_per_GPa": 4.0, "highest_mode_gruneisen_parameter": 1.59, "least_gruneisen_parameter_of_modes_from_50_cm-1": 1.32, "modes": [{"frequency_cm-1": 142, "symmetry": "B3u", "allowed_in": "infrared", "gruneisen_parameter": 1.8, "slope_cm-1_per_GPa": 0.8, "kinetic_energy_and_motion": "Ta 99%"}, {"frequency_cm-1": 151, "symmetry": "B2u", "allowed_in": "infrared", "gruneisen_parameter": 2.0, "slope_cm-1_per_GPa": 1.0, "kinetic_energy_and_motion": "Ta 99%"}, {"frequency_cm-1": 158, "symmetry": "B2g", "allowed_in": "Raman", "gruneisen_parameter": 1.6, "slope_cm-1_per_GPa": 0.8, "kinetic_energy_and_motion": "Ta 98%"}, {"frequency_cm-1": 158, "symmetry": "B3g", "allowed_in": "Raman", "gruneisen_parameter": 1.7, "slope_cm-1_per_GPa": 0.9, "kinetic_energy_and_motion": "Ta 97%"}, {"frequency_cm-1": 196, "symmetry": "B1u", "allowed_in": "infrared", "gruneisen_parameter": 1.72, "slope_cm-1_per_GPa": 1.1, "kinetic_energy_and_motion": "Ta 100%"}, {"frequency_cm-1": 207, "symmetry": "Ag", "allowed_in": "Raman", "gruneisen_parameter": 1.81, "slope_cm-1_per_GPa": 1.2, "kinetic_energy_and_motion": "Ta 100%"}, {"frequency_cm-1": 449, "symmetry": "B3u", "allowed_in": "infrared", "gruneisen_parameter": 1.64, "slope_cm-1_per_GPa": 2.4, "kinetic_energy_and_motion": "B 93%"}, {"frequency_cm-1": 466, "symmetry": "B1u", "allowed_in": "infrared", "gruneisen_parameter": 1.7, "slope_cm-1_per_GPa": 2.6, "kinetic_energy_and_motion": "B 93%"}, {"frequency_cm-1": 501, "symmetry": "B2g", "allowed_in": "Raman", "gruneisen_parameter": 1.34, "slope_cm-1_per_GPa": 2.2, "kinetic_energy_and_motion": "B 98%"}, {"frequency_cm-1": 546, "symmetry": "Ag", "allowed_in": "Raman", "gruneisen_parameter": 1.67, "slope_cm-1_per_GPa": 3.0, "kinetic_energy_and_motion": "B 100%"}, {"frequency_cm-1": 549, "symmetry": "B2u", "allowed_in": "infrared", "gruneisen_parameter": 1.56, "slope_cm-1_per_GPa": 2.8, "kinetic_energy_and_motion": "B 98%"}, {"frequency_cm-1": 551, "symmetry": "B2u", "allowed_in": "infrared", "gruneisen_parameter": 1.67, "slope_cm-1_per_GPa": 3.0, "kinetic_energy_and_motion": "B 94%"}, {"frequency_cm-1": 559, "symmetry": "B3g", "allowed_in": "Raman", "gruneisen_parameter": 1.52, "slope_cm-1_per_GPa": 2.8, "kinetic_energy_and_motion": "B 99%"}, {"frequency_cm-1": 575, "symmetry": "B3g", "allowed_in": "Raman", "gruneisen_parameter": 1.5, "slope_cm-1_per_GPa": 2.8, "kinetic_energy_and_motion": "B 98%"}, {"frequency_cm-1": 665, "symmetry": "B1u", "allowed_in": "infrared", "gruneisen_parameter": 1.32, "slope_cm-1_per_GPa": 2.8, "kinetic_energy_and_motion": "B 100%; stretches B–B"}, {"frequency_cm-1": 685, "symmetry": "B3u", "allowed_in": "infrared", "gruneisen_parameter": 1.79, "slope_cm-1_per_GPa": 4.0, "kinetic_energy_and_motion": "B 99%; stretches B–B"}, {"frequency_cm-1": 703, "symmetry": "B2g", "allowed_in": "Raman", "gruneisen_parameter": 1.71, "slope_cm-1_per_GPa": 3.9, "kinetic_energy_and_motion": "B 100%; stretches B–B"}, {"frequency_cm-1": 774, "symmetry": "Ag", "allowed_in": "Raman", "gruneisen_parameter": 1.59, "slope_cm-1_per_GPa": 4.0, "kinetic_energy_and_motion": "B 100%; stretches B–B"}], "bulk_modulus_GPa": 308, "percent_change_of_axes_for_1_percent_of_volume": {"a": 0.31, "b": 0.36, "c": 0.32}}, "structure": {"cell": {"a": 3.134, "b": 3.285, "c": 14.01}, "sites": [["Ta", "2a", 0, 0, 0], ["Ta", "4j", 0.5, 0, 0.1852], ["B", "4i", 0, 0, 0.4358], ["B", "4j", 0.5, 0, 0.3666]], "relaxed_in": "r²SCAN", "starting_structure": "a calculated one from the Materials Project"}, "ground_state": {"method": "r²SCAN", "program": "dft", "energy_above_hull_meV_per_atom": 0, "magnetic_order": "none"}, "notes_on_the_results": {"notes": ["If it's really a metal, free electrons largely hide the infrared lines.", "A separate calculation of its harmonic spectrum, by frozen waves, found no imaginary mode at its own wavevectors."]}, "run_times": {"this_property": ["r²SCAN relaxation in a fixed cell, 6 runs (7 atoms, 1,296 k-points): from 6 s (3 steps) to 12 s (4 steps) on 16 vCPUs (AMD EPYC), summing to 51 s.", "r²SCAN DFPT Γ-point phonons with their ground state, 3 runs (7 atoms, 1,296 k-points): 7.1 to 8.1 min each on 16 vCPUs (AMD EPYC), summing to 23 min.", "Together these used 6.3 vCPU-hours."]}}